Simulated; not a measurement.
{"formula": "Ca2Cr2O5", "space_group": "Ima2", "property": "electric field gradients and quadrupole couplings", "method": {"name": "r²SCAN+U (U = 1 eV on Cr)", "program": "dft", "known_error": "In our tests on 74 crystals, none a known magnet or with a U, 83 quadrupole couplings lay typically 10% from the measured ones, but small ones can be far off, and in four salts with nearly degenerate d orbitals Fe's Mössbauer splittings were mostly 1.6 to 3 times too large."}, "notes": ["The gradients are for atoms at rest. Vzz is the tensor's principal value of largest size. A coupling is the size of eQVzz/h, for the isotope's tabulated quadrupole moment Q (Stone, IAEA, INDC(NDS)-0833, 2021). A site's number counts its element's sites in the structure's order.", "The gradients are those of the magnetic state, whose order, uneven filling of the orbitals or slight distortion can give a site a gradient or an asymmetry that the structure's symmetry forbids. Where it makes a site's atoms differ, the largest is given. An NQR line leaves out the hyperfine field of that order, which would split it.", "The remaining notes are on the crystal's structure and ground state.", "In our tests on oxides, the gap in r²SCAN with a U missed measured ones by 0.5 eV on average, and was about as often too wide as too narrow.", "r²SCAN+U can choose the wrong magnetic order, or give one to a crystal that really has none."], "caution": "Some of these results are doubtful; see the notes after them.", "structure": {"cell": {"a": 14.945, "b": 5.521, "c": 5.341}, "sites": [["Ca", "8c", 0.1039, 0.0213, 0], ["Cr", "4a", 0, 0, 0.4953], ["Cr", "4b", 0.25, 0.5663, 0.0489], ["O", "4b", 0.25, 0.6197, 0.4026], ["O", "8c", 0.013, 0.7483, 0.2466], ["O", "8c", 0.1357, 0.0576, 0.4856]], "relaxed_in": "r²SCAN+U (U = 1 eV on Cr)", "starting_structure": "a calculated one from the Materials Project"}, "values": {"sites": {"Ca": {"Vzz_1e21_V_per_m2": 1.89, "asymmetry": 0.78, "isotope": "43Ca", "quadrupole_coupling_size_MHz": 1.86, "highest_NQR_line_MHz": 0.373}, "Cr1": {"Vzz_1e21_V_per_m2": 5.33, "asymmetry": 0.14, "isotope": "53Cr", "quadrupole_coupling_size_MHz": 19.3, "highest_NQR_line_MHz": 9.7}, "Cr2": {"Vzz_1e21_V_per_m2": -11.3, "asymmetry": 0.15, "isotope": "53Cr", "quadrupole_coupling_size_MHz": 40.9, "highest_NQR_line_MHz": 20.5}, "O1": {"Vzz_1e21_V_per_m2": -5.71, "asymmetry": 0.92, "Vzz_axis": "along a", "isotope": "17O", "quadrupole_coupling_size_MHz": 3.53, "highest_NQR_line_MHz": 0.947}, "O2": {"Vzz_1e21_V_per_m2": 4.75, "asymmetry": 0.11, "Vzz_axis": "towards a neighbouring Cr", "isotope": "17O", "quadrupole_coupling_size_MHz": 2.94, "highest_NQR_line_MHz": 0.88}, "O3": {"Vzz_1e21_V_per_m2": 2.61, "asymmetry": 0.68, "Vzz_axis": "at 14° to its shortest bond (to Cr)", "isotope": "17O", "quadrupole_coupling_size_MHz": 1.61, "highest_NQR_line_MHz": 0.45}}}, "ground_state": {"method": "r²SCAN+U", "program": "dft", "energy_above_hull_meV_per_atom": 157, "magnetic_order": "antiferromagnetic"}, "notes_on_the_results": {"notes": ["By Löwdin's projections, O1's p orbital along the axis of Vzz holds 1.76 electrons, and the two across it 1.64 each on average; O2's p orbital along the axis of Vzz holds 1.61 electrons, and the two across it 1.73 each on average; O3's p orbital along the axis of Vzz holds 1.64 electrons, and the two across it 1.71 each on average. These counts move charge from anions to cations, so they compare only between sites with like neighbours, and to about 0.03 electron. In our tests an imbalance of under 0.2 electron followed the gradient poorly.", "Where the asymmetry is near 1, Vzz's sign and axis say little."]}, "run_times": {"this_property": ["r²SCAN+U single point with electric field gradients (36 atoms, 100 k-points, spin-polarised): 93 s on 16 vCPUs (AMD EPYC).", "r²SCAN+U single point (36 atoms, 100 k-points, spin-polarised): 2.0 min on 16 vCPUs (AMD EPYC).", "Together these used 56 vCPU-minutes."]}}